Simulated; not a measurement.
{"formula": "MnRu3Al4", "space_group": "I4/mmm", "property": "altermagnetism and spin splitting", "method": {"name": "r²SCAN", "program": "dft", "known_error": "Its classing of a given order agreed with a second analysis for all 137 antiferromagnets in our tests, so it is as sure as the calculated order and structure."}, "notes": ["In the calculated order, spins are opposed in half of the Mn–Mn pairs at 4.25 Å and in all at 6.00 Å. The real crystal's pattern can be another.", "The remaining notes are on the crystal's structure and ground state.", "r²SCAN can give a metal moments that are too large, or that the real one lacks, and can choose the wrong order."], "structure": {"cell": {"a": 4.246, "c": 11.934}, "sites": [["Mn", "2a", 0, 0, 0], ["Ru", "2b", 0, 0, 0.5], ["Ru", "4e", 0, 0, 0.2455], ["Al", "8g", 0, 0.5, 0.1319]], "relaxed_in": "r²SCAN", "starting_structure": "a calculated one from the Alexandria database"}, "values": {"is_altermagnet": false, "largest_spin_moment_within_a_sphere_μB": 3.48}, "ground_state": {"method": "r²SCAN", "program": "dft", "energy_above_hull_meV_per_atom": 0, "magnetic_order": "antiferromagnetic"}, "notes_on_the_results": {"notes": ["It isn't an altermagnet, since a translation takes one spin's atoms to the other's, which makes the two spins' bands the same at every k-point. None of the orders that were searched is one."]}}